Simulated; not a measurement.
{"material": "perovskite SrCeO₃, stress-free", "wanted": "its permittivity, soft modes and gap, as a capacitor's dielectric", "series": ["perovskite SrMO₃, stress-free: M changes", "perovskite ACeO₃, stress-free: A changes"], "method": "Plane-wave PAW DFT in VASP 6.6.1 (a patched build, r10), at 0 K and without spin, in a neutral periodic cell, Sr₄Ce₄O₁₂. It has a cutoff of 600 eV, mostly the GW potentials, a correction for Pulay stress, and 16 k-points, moved a quarter of a step off Γ. The learned potential PET-MAD searched for distortions from 34 shaken starts, and PBEsol relaxed its lowest minimum. Each functional relaxed the atoms and the lattice itself, and went on downhill wherever a vibration at Γ was unstable, alone or with a strain, whose stiffness was taken from the learned potential. So only distortions with this cell's period were tried. Force constants are by central differences: along all 57 directions in PBEsol, and along the soft and polar ones (13 in r²SCAN+rVV10 and 13 in the LDA) in the others, with PBEsol's between the rest. Optical permittivities and Born charges are by perturbation theory, which VASP doesn't have for meta-GGAs. So each permittivity that is labelled r²SCAN+rVV10 has that functional's structure and forces, but PBEsol's optical part and Born charges on that structure. For fields of 1 MV/cm, the atoms are relaxed at fixed strain under the field's forces on their zero-field Born charges, with the symmetry that the field leaves. Gaps are on a finer mesh through Γ. A hybrid's is for the r²SCAN+rVV10 structure, as PBEsol's gap there plus the hybrid's change from it on a coarse mesh. The dielectric-dependent hybrid is PBE0 with its share of exact exchange set to 1 over PBEsol's mean optical permittivity there.", "definitions": "Permittivities are relative and at fixed strain, for one domain with classical ions at 0 K, and have no part from moving walls, hopping defects or carriers. a, b and c are the conventional axes of the ideal perovskite structure, as this cell deforms them. Where it shears them, values along a, b and c are along the three perpendicular directions that lie nearest to them. A mean is a third of the trace. A numerical range is for every force constant being 0.1 eV/Å² stiffer or softer, and a permittivity is given as over a value where a direction that carries a dipole is too flat to resolve. The permittivity between two fields is the change in electric displacement over the change in field, each applied to the relaxed cell. An axis's soft mode is the lowest transverse vibration that gives at least a tenth of the ions' permittivity along it, or else the one that gives most. Where several give about a tenth, a slight change in the forces can change which that is. A negative frequency is an imaginary one. A polar distortion is one that allows a polarisation which the ions on their ideal sites wouldn't, and may be only a dopant's off-centring. Shifts are from the nearest ideal sites, less the anions' mean shift. Their polarisation has no part from the electrons, and includes that of the atoms that move around a dopant or vacancy, which isn't ferroelectricity. Space groups hold within 0.012 Å, and coordinations are Hoppe's effective ones. A cell's framework is the bonds of the cations on Ce's sites, up to 1.3 times each one's mean length. The cell counts as its phase while it keeps most of the ideal framework's bonds, gains few others, and keeps roughly its shape, so it may be tilted, distorted, or rebuilt around a dopant.", "known_errors": ["Against measurements, where the first method is judged by marks that were set beforehand. In these checks alone, a cell with any polar distortion counts as having a 1/ε of 0, since none of the measured crystals is ferroelectric.", "1/ε of zirconates, hafnates, scandates and like perovskites at room temperature, in r²SCAN+rVV10, PBEsol and the LDA: 22 values are off by a mean 10%, 13% and 11%, or with signs −2.5%, −8% and −2.3% (mark 20%). That passes.", "1/ε between undoped oxides or their axes, in r²SCAN+rVV10, PBEsol and the LDA: 20 changes are off by 23%, 24% and 26% of their mean size (mark 50%); the sign is right in 20, 20 and 20 of 20 (mark 80%). That passes. Scored again afterwards, with each polar cell's own permittivity: 20 changes are off by 24%, 26% and 26% of their mean size; the sign is right in 20, 19 and 20 of 20.", "The permittivity in a field has no check against measurements for such oxides.", "Undoped oxides' soft modes at room temperature, in r²SCAN+rVV10, PBEsol and the LDA: 11 values are off by a mean 17%, 27% and 15%, or with signs −14%, −27% and −9% (mark 15%). That misses.", "Undoped oxides' lattice constants at room temperature, in r²SCAN+rVV10, PBEsol and the LDA: 12 values are off by a mean 0.2%, 0.3% and 1.2%, or with signs −0.2%, −0.3% and −1.2% (mark 0.5%). That passes.", "Undoped oxides' optical permittivity, which for the first method is PBEsol's on its structure, in r²SCAN+rVV10, PBEsol and the LDA: 7 values are off by a mean 15%, 16% and 15%, or with signs 15%, 16% and 15% (mark 10%). That misses.", "Undoped oxides' gaps, mostly optical ones, in HSE06, the dielectric-dependent hybrid, r²SCAN+rVV10, PBEsol and the LDA: 18 values are off by a mean 8%, 6%, 29%, 42% and 40%, or with signs −2.6%, 3.0%, −29%, −42% and −40% (mark 10%); 11 changes are off by 38%, 20%, 38%, 48% and 43% of their mean size (mark 50%); the sign is right in 10, 11, 10, 9 and 10 of 11 (mark 80%). That passes.", "A ferroelectric cell's permittivity is that of one frozen domain. So a dopant or strain that makes it more polar can lower it here, and yet raise it at room temperature, by bringing the Curie point nearer. No such permittivity has a check against measurements.", "A finer k-mesh moved a soft mode's force constant by up to 0.1 eV/Å² in rutile, anatase and SrTiO₃, which is about 3% of a permittivity of 100, and 30% of one of 1,000. Equivalent axes can differ by as much. Four cases were repeated whole on finer meshes, which moved their gaps by under 1%.", "In the first 63 repeats in Quantum ESPRESSO, with other potentials, PBEsol's 1/ε differed by a median 3%. Soft crystals differed more: KTaO₃'s permittivity was about 330 here and 2,500 there, and BaO's 109 and 75.", "The learned potential slightly favours polar forms. Of the first 135 cells that were searched again from another seed, two ended lower, by 1 and 4 meV per formula unit. "], "static_permittivity_along_a_b_c": {"r²SCAN+rVV10": [22.3, 22.3, 32.8], "PBEsol": [22.6, 22.6, 34.0], "LDA": [20.8, 20.8, 31.0]}, "mean_static_permittivity": {"r²SCAN+rVV10": 25.8, "PBEsol": 26.4, "LDA": 24.2}, "principal_static_permittivities": {"r²SCAN+rVV10": [21.8, 22.8, 32.8], "PBEsol": [22.0, 23.1, 34.0], "LDA": [20.3, 21.3, 31.0]}, "optical_permittivity_along_a_b_c": {"PBEsol on the r²SCAN+rVV10 structure": [5.3, 5.3, 5.19], "PBEsol": [5.29, 5.29, 5.19], "LDA": [5.32, 5.32, 5.22]}, "along c (the most polarisable axis in PBEsol)": {"static_permittivity's_numerical_range": {"r²SCAN+rVV10": [30.7, 35.5], "PBEsol": [31.6, 37.3], "LDA": [29.0, 33.6]}, "permittivity_between_fields_of_±1_MV_per_cm": {"r²SCAN+rVV10": 33.3, "PBEsol": 33.9, "LDA": 31.0}, "polarisation_gained_in_each_field_uC_per_cm2": {"r²SCAN+rVV10": [2.86, 2.86], "PBEsol": [2.91, 2.91], "LDA": [2.66, 2.66]}, "energy_stored_in_each_field_J_per_cm3": {"r²SCAN+rVV10": [1.45, 1.45], "PBEsol": [1.47, 1.47], "LDA": [1.33, 1.33]}}, "soft_mode_along_a_b_c_per_cm": {"r²SCAN+rVV10": [185, 185, 76], "PBEsol": [133, 133, 72], "LDA": [139, 139, 76]}, "its_share_of_the_ions'_permittivity": {"r²SCAN+rVV10": [0.13, 0.13, 0.4], "PBEsol": [0.11, 0.11, 0.42], "LDA": [0.11, 0.11, 0.41]}, "the_cell's_lowest_and_highest_optical_vibration_per_cm": {"PBEsol": [72, 646]}, "gap_eV": {"r²SCAN+rVV10": 2.55, "PBEsol": 2.3, "LDA": 2.29, "HSE06": 4.21, "dielectric-dependent hybrid": 4.34}, "dielectric-dependent_hybrid's_share_of_exact_exchange": 0.19, "space_group": {"r²SCAN+rVV10": "Pnma", "PBEsol": "Pnma", "LDA": "Pnma"}, "a_b_c_A": {"r²SCAN+rVV10": [4.296, 4.296, 4.285], "PBEsol": [4.28, 4.28, 4.273], "LDA": [4.245, 4.245, 4.232]}, "angles_deg": {"r²SCAN+rVV10": [90.0, 90.0, 91.6], "PBEsol": [90.0, 90.0, 91.5], "LDA": [90.0, 90.0, 91.6]}, "volume_per_formula_unit_A3": {"r²SCAN+rVV10": 79.06, "PBEsol": 78.26, "LDA": 76.24}, "mean_polar_shift_of_Ce_along_a_b_c_A": {"r²SCAN+rVV10": [0.0, 0.0, 0.0], "PBEsol": [0.0, 0.0, 0.0], "LDA": [0.0, 0.0, 0.0]}, "mean_angle_at_the_anions_that_join_octahedra_deg": {"r²SCAN+rVV10": 144.9, "PBEsol": 144.8, "LDA": 144.1}, "what_explains_them_in_r²SCAN+rVV10": {"by_element": {"Sr": {"mean_bond_A": 2.608, "shortest_bond_A": 2.49, "coordination": 6.2, "largest_shift_A": 0.31, "mean_PBEsol_born_charge_along_a_b_c_e": [2.5, 2.5, 2.36]}, "Ce": {"mean_bond_A": 2.251, "shortest_bond_A": 2.238, "coordination": 6.0, "largest_shift_A": 0.0, "mean_PBEsol_born_charge_along_a_b_c_e": [5.52, 5.52, 5.42]}, "O": {"largest_shift_A": 0.72, "mean_PBEsol_born_charge_along_a_b_c_e": [-2.67, -2.67, -2.59]}}, "framework's_bonds": {"ideal": 24, "lost": 0, "new": 0}, "valence_edge": {"over_the_mean_potential_at_the_oxygen_cores_eV": 121.66, "elements'_shares": {"O": 0.71, "Ce": 0.27}}, "conduction_edge": {"over_the_mean_potential_at_the_oxygen_cores_eV": 124.21, "elements'_shares": {"Ce": 1.0}}}, "r²SCAN+rVV10_structure": {"cell_A": [[4.238, 4.238, 0.0], [4.354, -4.354, 0.0], [0.0, 0.0, -8.57]], "fractional_positions": {"Sr": "0.9863 0.9514 0.5000; 0.0137 0.0486 0.0000; 0.5137 0.4514 0.5000; 0.4863 0.5486 0.0000", "Ce": "0.0000 0.5000 0.7500; 0.0000 0.5000 0.2500; 0.5000 0.0000 0.7500; 0.5000 0.0000 0.2500", "O": "0.1099 0.5464 0.5000; 0.8901 0.4536 0.0000; 0.2994 0.2989 0.8091; 0.3901 0.0464 0.5000; 0.2994 0.2989 0.1909; 0.6099 0.9536 0.0000; 0.2006 0.7989 0.8091; 0.2006 0.7989 0.1909; 0.7994 0.2011 0.6909; 0.7006 0.7011 0.6909; 0.7994 0.2011 0.3091; 0.7006 0.7011 0.3091"}}, "run_times": ["a search with the learned potential PET-MAD, 4 runs (10 to 20 atoms): 30 to 162 s each on 16 vCPUs (AMD EPYC).", "PBEsol relaxation in VASP, 8 runs (10 to 20 atoms): 53 to 565 s each on 16 vCPUs (AMD EPYC, Intel Xeon).", "PBEsol forces on displaced atoms in VASP, 2 runs (20 atoms): 1,066 to 1,427 s each on 16 vCPUs (AMD EPYC).", "r²SCAN+rVV10 relaxation in VASP, 4 runs (10 to 20 atoms): 305 to 1,052 s each on 16 vCPUs (AMD EPYC, Intel Xeon).", "PBEsol permittivity and Born charges by perturbation theory in VASP, 2 runs (20 atoms): 749 to 1,391 s each on 16 vCPUs (AMD EPYC, Intel Xeon).", "r²SCAN+rVV10 forces on displaced atoms in VASP, 3 runs (20 atoms): 935 to 1,351 s each on 16 vCPUs (AMD EPYC).", "r²SCAN+rVV10 relaxation under constant forces in VASP, 2 runs (20 atoms): 845 to 1,425 s each on 16 vCPUs (AMD EPYC).", "r²SCAN+rVV10 levels on a fine mesh in VASP (20 atoms): 530 s on 16 vCPUs (AMD EPYC).", "PBEsol relaxation under constant forces in VASP (20 atoms): 329 s on 16 vCPUs (AMD EPYC).", "PBEsol levels on a fine mesh in VASP, 5 runs (10 to 20 atoms): 106 to 1,341 s each on 16 vCPUs (AMD EPYC).", "LDA relaxation in VASP, 4 runs (10 to 20 atoms): 100 to 846 s each on 16 vCPUs (AMD EPYC, Intel Xeon).", "LDA forces on displaced atoms in VASP, 2 runs (20 atoms): 292 to 824 s each on 16 vCPUs (AMD EPYC).", "LDA permittivity and Born charges by perturbation theory in VASP (20 atoms): 1,301 s on 16 vCPUs (AMD EPYC).", "LDA relaxation under constant forces in VASP (20 atoms): 324 s on 16 vCPUs (AMD EPYC).", "LDA levels on a fine mesh in VASP (20 atoms): 231 s on 16 vCPUs (AMD EPYC).", "HSE06 single point in VASP, 4 runs (10 to 20 atoms): 435 to 943 s each on 32 vCPUs (AMD EPYC).", "dielectric-dependent hybrid single point in VASP (20 atoms): 419 s on 32 vCPUs (AMD EPYC).", "a relaxation with the learned potential PET-MAD, 2 runs (20 atoms): 33 to 43 s each on 8 vCPUs (AMD EPYC)."]}